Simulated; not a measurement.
{"material": "amorphous Ge₁₇Si₁₄Se₅₇Te₁₂", "nominal_atomic_percent": {"Ge": 17.0, "Se": 57.0, "Si": 14.0, "Te": 12.0}, "how_its_cells_were_made": "A learned potential (a NEP) cooled 6 melts of about 100 atoms (starting temperature 1200 K) at 0.7 K/ps, under 0.3 GPa, and another, PET-MAD, annealed them. VASP, in r²SCAN+rVV10 without spin, then relaxed each glass's atoms and volume at 0 K. The melts were cooled under a load, which was chosen to bring six trial glasses near their measured densities. So fast a quench leaves more disorder than a real glass has, and the composition may really crystallise or unmix.", "cell": "Number 1 of 6. One cell's values scatter about the glass's.", "atoms_in_the_cell": {"Ge": 17, "Se": 57, "Si": 14, "Te": 12}, "structure": {"method": "A learned potential's quench, last relaxed in r²SCAN+rVV10 by our DFT code.", "cubic_cell_side_angstrom": 14.548, "positions_angstrom": {"Ge": [[9.76, 5.18, 0.09], [3.37, 10.97, 2.54], [11.44, 9.89, 6.1], [3.74, 2.65, 14.0], [11.59, 1.01, 6.46], [2.67, 14.18, 7.93], [6.49, 13.5, 8.0], [0.56, 4.49, 3.1], [12.51, 4.49, 9.84], [9.22, 2.35, 8.84], [6.41, 9.17, 2.84], [7.11, 8.37, 9.51], [1.86, 9.23, 9.63], [14.31, 7.05, 10.19], [3.26, 2.28, 3.08], [13.26, 12.49, 7.19], [8.23, 5.72, 12.0]], "Se": [[1.85, 12.29, 1.33], [10.29, 2.21, 4.93], [11.44, 11.26, 8.07], [14.04, 5.53, 8.35], [6.43, 4.81, 10.74], [14.03, 9.36, 9.69], [1.77, 2.24, 8.64], [3.73, 11.48, 4.83], [1.49, 14.26, 5.75], [13.43, 2.46, 6.89], [6.92, 9.99, 5.05], [11.39, 6.8, 0.74], [7.64, 6.16, 14.3], [0.46, 9.65, 13.55], [9.95, 8.04, 5.97], [2.37, 0.15, 11.83], [7.78, 10.28, 13.12], [10.34, 4.45, 8.77], [9.68, 12.81, 11.6], [10.5, 11.13, 4.31], [4.99, 11.51, 7.82], [11.37, 9.66, 13.01], [12.51, 13.73, 5.33], [2.11, 8.94, 2.49], [10.58, 0.95, 13.48], [10.44, 0.34, 8.42], [8.3, 10.53, 9.21], [4.01, 0.04, 2.82], [0.95, 2.19, 2.55], [4.32, 3.73, 1.51], [6.92, 2.08, 3.77], [9.71, 3.42, 1.71], [2.02, 7.25, 10.96], [5.9, 12.8, 11.15], [5.92, 1.82, 13.35], [10.06, 4.27, 12.47], [8.29, 1.49, 10.86], [2.51, 11.33, 10.55], [13.24, 12.92, 13.47], [13.12, 2.32, 10.69], [5.48, 10.88, 1.41], [8.66, 8.69, 2.22], [12.76, 4.54, 3.49], [13.13, 10.46, 1.84], [10.02, 12.27, 0.83], [0.53, 6.0, 1.23], [0.41, 11.16, 6.12], [7.43, 2.62, 7.27], [4.86, 1.87, 9.64], [4.79, 0.28, 6.5], [12.98, 3.5, 14.36], [12.19, 0.49, 2.0], [9.0, 7.6, 10.88], [14.19, 13.75, 9.07], [12.67, 6.09, 11.6], [5.21, 9.09, 10.95], [8.31, 13.63, 5.83]], "Si": [[13.06, 10.7, 14.11], [11.55, 13.84, 0.16], [2.84, 2.08, 10.71], [6.33, 2.6, 11.24], [11.35, 2.18, 0.68], [9.79, 11.29, 13.31], [12.93, 5.23, 1.31], [3.51, 13.76, 4.88], [8.24, 1.41, 5.5], [14.11, 1.5, 8.82], [4.74, 11.12, 10.06], [7.83, 11.52, 11.19], [9.02, 9.41, 4.36], [0.77, 10.27, 1.19]], "Te": [[1.72, 1.02, 14.17], [2.05, 5.45, 4.96], [7.99, 0.43, 2.1], [6.74, 5.68, 4.44], [7.22, 12.8, 3.55], [6.63, 6.88, 7.08], [2.77, 4.17, 12.1], [13.77, 8.89, 5.83], [4.88, 7.13, 3.11], [3.57, 3.2, 5.47], [2.77, 8.55, 7.26], [4.14, 6.27, 8.03]]}}, "density": {"method": "The volume that VASP's r²SCAN+rVV10 gave after the learned potential's quench.", "known_error": "It was about 4% under the measured density in 32 chalcogenide glasses and films.", "g_per_cm3": 4.13}, "thermal_conductivity": {"method": "Calculated by the harmonic theory of Allen and Feldman, in r²SCAN+rVV10 without spin, by our plane-wave PAW DFT code. That relaxed the cell's atoms again at its volume, to 0.003 eV/Å, and found its force constants by perturbation theory, at 300 eV and Γ. They were interpolated to 4×4×4 wavevectors, with the long-ranged forces of the Born charges. A mode's diffusivity sums its couplings to the others by the heat flux, and we gave that sum's delta function a Gaussian's standard deviation of 0.43 meV, which is four spacings of the lower half of the modes. The modes have Bose–Einstein statistics, and the structure is frozen at every temperature. Anharmonicity, the long free paths of sound waves, any electrons' heat and a film's interfaces are left out.", "known_error": "It usually reads low, and it failed its check on changes. For about 35 chalcogenide glasses and films at room temperature, it gave a median of about 0.75 of the measured value, and 0.6 to 1.15 for eight in ten. Most bulk selenides read about 0.7, as did Ge₂Sb₂Te₅, the best-measured film, while one laboratory's films and two Te-rich glasses mostly read high. It followed the changes among bulk Ge–Ga–Se glasses, but among like tellurides it did worse than assuming none. Other temperatures are unchecked, and many such glasses soften or crystallise below 600 K.", "at_300_k_w_per_m_k": 0.142, "along_x_y_and_z_at_300_k_w_per_m_k": [0.199, 0.12, 0.109], "by_temperature_w_per_m_k": {"100 K": 0.126, "150 K": 0.135, "200 K": 0.139, "250 K": 0.141, "300 K": 0.142, "400 K": 0.144, "500 K": 0.145, "600 K": 0.145}}, "dielectric_response": {"method": "Perturbation theory in r²SCAN+rVV10 by our DFT code, on one shifted k-point, with the ions' part from the harmonic modes at Γ. One soft mode can dominate that part in a cell.", "known_error": "These weren't checked against measurements, and defect levels in a quenched cell's gap can inflate them. In 99 chalcogenide cells the electronic constant was a median 6% above that of a method in VASP, and the static one 9%.", "electronic_dielectric_constant": 6.4, "static_dielectric_constant": 9.22, "mean_born_charges_e": {"Ge": 2.32, "Se": -1.28, "Si": 2.34, "Te": 0.08}}, "run_times": ["r²SCAN+rVV10 relaxation, perturbation theory with a field and Allen–Feldman sums in our DFT code (100 atoms): 984 s on 16 vCPUs (AMD EPYC)."]}